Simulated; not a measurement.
{"formula": "CsCuZrS3", "space_group": "Cmcm", "property": "relaxed structure and ground state", "method": {"name": "r²SCAN+D4", "program": "dft", "in_general": "The crystal is relaxed with density functional theory in a plane-wave PAW code, using r²SCAN+D4, with spin. That is r²SCAN, a meta-GGA functional, with the D4 correction for dispersion forces. DFT starts from a learned potential's guess (PET-MAD or PET-OMat) where that lies near the starting structure, and from the starting structure too where the guess goes far. A few collinear magnetic orders are tried wherever a moment survives, and the relaxation keeps the starting symmetry unless such an order lowers it. All this is at 0 K, for perfectly ordered crystals, without zero-point energy, spin–orbit coupling or a Hubbard U. D4 adds an attraction between pairs of atoms, whose strength goes by their elements, their numbers of neighbours and their estimated charges, and a term for triples. For many elements the pairs' strength can change abruptly with the number of neighbours, which put steps of up to 40 meV per atom in the energies of their measured crystals as we scaled the cells. Such steps turned up with Be, Na, Mg, K, Ca, Cr, Mn, Fe, Co, Ni, Rb, Sr, Tc, Ru, Pd, In, Sn, Cs, Ba, Eu, Re, Os, Tl and Pb, though seldom with some of them. Smaller ones, of up to about 7 meV per atom, also turned up with some of the other elements, most often Mo and W."}, "notes": ["The dispersion term of r²SCAN+D4 can change abruptly with an atom's number of neighbours. As we scaled measured crystals' cells, this put steps of up to 5 meV per atom in the energies of some with Cs. We didn't check this crystal or its elements' references for such a step. One could make its cell and energy wrong."], "structure": {"cell": {"a": 3.773, "b": 15.409, "c": 9.83}, "sites": [["Cs", "4c", 0, 0.2581, 0.25], ["Cu", "4c", 0, 0.5342, 0.25], ["Zr", "4a", 0, 0, 0], ["S", "4c", 0, 0.9456, 0.25], ["S", "8f", 0, 0.3891, 0.5519]], "relaxed_in": "r²SCAN+D4", "starting_structure": "a calculated one from the Alexandria database", "before_relaxation": {"space_group": "Cmcm", "cell": {"a": 3.808, "b": 15.649, "c": 9.885}, "sites": [["Cs", "4c", 0, 0.2571, 0.25], ["Cu", "4c", 0, 0.532, 0.25], ["Zr", "4a", 0, 0, 0], ["S", "4c", 0, 0.9441, 0.25], ["S", "8f", 0, 0.3905, 0.5526]]}}, "values": {"volume_Å3_per_atom": 23.81, "density_g_per_cm3": 4.46, "formation_energy_eV_per_atom": -1.503, "band_gap_eV": 0.86, "least_direct_gap_eV": 0.86, "magnetic_order": "none"}, "notes_on_the_results": {"notes": ["Relaxed CsCuZrS₃: space group Cmcm, 12 atoms in the primitive cell, 23.81 Å³ per atom, 4.46 g/cm³", "Neighbours: Cs has 8 S (2 at 3.45, 4 at 3.54 and 2 at 3.59 Å). Cu has 4 S (2 at 2.28 and 2 at 2.33 Å) and 4 Zr at 3.14 Å [CuS₄ tetrahedron, angles 108 to 118°]. Zr has 6 S at 2.60 Å and 4 Cu at 3.14 Å [ZrS₆ octahedron, angles 87 to 93°]. S1 has 2 Cu at 2.33 Å (108° apart), 2 Zr at 2.60 Å and 2 Cs at 3.45 Å. S2 has 1 Cu at 2.28 Å, 2 Zr at 2.60 Å and 3 Cs (2 at 3.54 and 1 at 3.59 Å). The shortest Cs–Cs distance is 3.77 Å, Cu–Cu 3.77 Å, Zr–Zr 3.77 Å and Cs–Cu 3.93 Å.", "Formation energy: −1.503 eV per atom, from bcc Cs (space group Im-3m), fcc Cu (space group Fm-3m), ω-Zr (space group P6/mmm; r²SCAN+D4 puts this form 13 meV per atom lower than hcp Zr) and orthorhombic S₈ (space group Fddd).", "Magnetism: no moments survive from a start with parallel spins.", "Band gap (r²SCAN+D4): 0.86 eV, direct, at Γ."]}, "run_times": {"this_calculation": ["The learned potential PET-MAD, first guess at the structure, which DFT may not use (12 atoms): 10 s on 4 vCPUs (Intel Xeon).", "r²SCAN+D4 single point, 3 runs (12 atoms): from 11 s (48 k-points, spin-polarised) to 21 s (144 k-points) on 4 vCPUs, summing to 45 s.", "r²SCAN+D4 relaxation (12 atoms, 81 k-points, 5 steps): 16 s on 16 vCPUs (AMD EPYC).", "r²SCAN+D4 single point with band energies (12 atoms, 80 k-points, bands at 118 k-points): 10 s on 16 vCPUs (AMD EPYC).", "r²SCAN+D4 single point with band energies (12 atoms, 80 k-points, bands at 4 k-points): 9 s on 4 vCPUs (AMD EPYC).", "Together these used 11 vCPU-minutes."]}}